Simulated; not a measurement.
{"material": "amorphous Si₈₃Zr₁₇ oxynitride with 70% N", "family": "silicate glasses and oxynitrides", "design": {"base": "Si", "second": "Zr", "second_percent": 17, "third": null, "third_percent": 0, "fourth": null, "fourth_percent": 0, "nitrogen": 70}, "nominal_atomic_percent": {"N": 41.79, "O": 17.91, "Si": 33.45, "Zr": 6.85}, "method": "One cell of this glass, which learned potentials quenched from the melt and DFT then relaxed. One cell's values scatter about the glass's. Springs kept the hot anions from pairing. So fast a quench leaves more disorder than a real glass has, and the composition may really crystallise or unmix. VASP then calculated the cells in r²SCAN+rVV10 at one k-point, without spin. A cell counts as relaxed if no force is over 0.15 eV/Å. A learned potential proposes how the ions follow a strain or a field, and directions in which it slides are pinned. That can leave one cell's modulus a fifth too high. The moduli are Voigt's averages, an upper bound. Neighbours are counted within 1.32 times the cation's usual distance to its three nearest anions, and their means are over the cations. The mean bond length averages each kind of bond's median. The formation energy is from the elements' crystals and molecules, whose runs had their own cutoff and k-meshes, with no correction. The electrons' responses are plain r²SCAN's. The spectrum is of independent electrons on a finer mesh, with the empty bands raised by HSE06's shift. Tauc's line is fitted where α is 30,000 to 200,000 per cm, and no gap is given where it ends well below the cells' lowest transitions. The index is at 633 nm, from ε∞ in a finite field, with that spectrum's dispersion.", "check_against_measurements": {"summary": "Against measurements on dense films and bulk glasses of oxides and oxynitrides, this method's mean error, and its root-mean-square error in a change, were: density 1% low and 5% (45 cases); Young's modulus 18% low and 21% (29 cases); index 1% high and 3% (34 cases); dielectric constant κ 3% low and 37% (76 cases); Tauc gap 13% low and 23% (31 cases, and 1 with no value). Over amorphous materials of all sorts, they were 1% high and 2% for 50 bond lengths, and 1% high and 13% for 53 coordination numbers. No formation energy or thermal conductivity was compared.", "properties": {"density": {"bar": "met", "least_change_taken_as_resolved": "12%"}, "Young's modulus": {"bar": "missed, with an error in a change of 21% (23% among films), against a bar of 11% and 64% for predicting no change", "least_change_taken_as_resolved": "26%"}, "refractive index": {"bar": "missed, with an error in a change of 4.1% among films, against a bar of 3.5% and 19% for predicting no change", "least_change_taken_as_resolved": "7%"}, "dielectric constant κ": {"bar": "missed, with an error in a change of 37% (45% among films), against a bar of 15% and 90% for predicting no change", "least_change_taken_as_resolved": "45%"}, "Tauc gap": {"bar": "missed, with an error in a change of 23%, against a bar of 9% and 39% for predicting no change", "least_change_taken_as_resolved": "26%"}, "mean bond length": {"bar": "missed, with an error in a change of 2.7% among films, against a bar of 2% and 22% for predicting no change", "least_change_taken_as_resolved": "4%"}, "mean coordination number": {"bar": "missed, with an error in a change of 13% (15% among films), against a bar of 10% and 69% for predicting no change", "least_change_taken_as_resolved": "17%"}}}, "atoms_in_the_cell": {"N": 42, "O": 19, "Si": 34, "Zr": 7}, "density_g_per_cm3": 3.381, "youngs_modulus_gpa": 186.226, "mean_coordination": 4.317, "mean_bond_length_angstrom": 1.83, "formation_energy_ev_per_atom": -1.686, "static_dielectric_constant": 9.977, "refractive_index": 2.045, "tauc_gap_ev": 3.55, "bulk_modulus_gpa": 131.31, "shear_modulus_gpa": 73.687, "electronic_dielectric_constant": 4.021, "hse06_gap_between_levels_at_gamma_ev": 3.672, "failures": [], "structure_from_the_learned_potential": {"cubic_cell_side_angstrom": 10.7, "positions_angstrom": {"N": [[10.035, 4.057, 1.566], [4.062, 4.103, 1.35], [7.88, 0.467, 0.43], [1.007, 5.152, 3.48], [3.279, 5.211, 8.56], [8.226, 2.984, 10.242], [5.227, 5.718, 7.1], [8.399, 4.805, 4.491], [3.636, 6.216, 3.741], [9.292, 1.139, 8.751], [3.545, 6.477, 0.136], [3.136, 3.308, 3.765], [5.065, 0.702, 9.469], [2.511, 4.786, 5.975], [10.336, 6.887, 1.481], [3.468, 1.898, 7.378], [9.22, 7.687, 4.407], [7.444, 2.036, 3.99], [2.799, 9.91, 6.591], [10.462, 6.025, 6.172], [7.729, 9.657, 8.139], [6.727, 1.038, 6.794], [1.561, 7.683, 10.277], [7.61, 10.106, 5.129], [10.671, 8.914, 6.569], [8.134, 5.757, 0.272], [5.661, 4.331, 3.735], [1.443, 8.127, 4.654], [7.501, 8.395, 0.276], [0.996, 1.399, 7.567], [2.916, 2.829, 9.762], [6.82, 7.11, 8.812], [6.716, 6.912, 3.817], [5.576, 8.728, 6.912], [8.024, 9.316, 2.479], [9.647, 7.601, 9.344], [5.559, 3.193, 8.535], [2.865, 0.518, 3.412], [10.482, 3.632, 7.157], [9.419, 1.579, 5.834], [2.989, 8.593, 2.14], [0.403, 2.196, 3.571]], "O": [[1.066, 0.32, 5.223], [7.621, 6.847, 6.35], [5.259, 2.003, 2.323], [7.494, 3.853, 2.021], [3.187, 0.271, 0.845], [4.054, 8.654, 4.611], [5.651, 5.169, 10.057], [2.483, 10.582, 9.081], [4.14, 8.968, 10.326], [5.646, 6.277, 1.766], [9.836, 10.43, 3.779], [8.824, 5.329, 8.386], [10.076, 9.421, 0.344], [1.594, 4.897, 0.442], [10.301, 1.488, 0.83], [5.213, 10.109, 2.331], [1.773, 2.619, 1.623], [3.212, 7.4, 6.786], [0.86, 5.43, 8.755]], "Si": [[4.762, 5.488, 0.643], [1.372, 9.521, 5.731], [4.236, 2.171, 8.851], [7.296, 3.724, 3.641], [0.101, 2.591, 1.881], [8.502, 9.639, 0.886], [8.313, 6.491, 9.446], [9.078, 1.559, 10.432], [10.643, 7.558, 5.448], [6.852, 9.988, 6.695], [8.669, 9.305, 4.032], [0.357, 5.424, 1.876], [2.917, 7.847, 3.722], [3.473, 5.821, 6.928], [8.438, 4.164, 0.712], [10.46, 0.954, 4.599], [2.573, 4.893, 4.245], [3.012, 7.997, 0.522], [3.717, 10.571, 10.101], [10.134, 1.926, 7.43], [3.576, 10.279, 2.291], [10.287, 5.266, 7.716], [2.452, 0.569, 7.575], [5.361, 5.999, 3.434], [4.577, 3.358, 2.825], [2.67, 3.54, 0.534], [6.289, 7.054, 7.222], [5.049, 4.808, 8.601], [2.146, 6.017, 9.801], [3.969, 8.744, 6.242], [7.988, 6.495, 4.822], [10.612, 7.807, 0.073], [2.202, 1.965, 3.334], [7.747, 1.184, 5.428]], "Zr": [[6.92, 1.666, 8.822], [9.721, 9.468, 8.373], [6.298, 8.927, 9.518], [10.339, 4.285, 4.997], [1.979, 3.381, 7.717], [7.816, 7.093, 1.875], [6.691, 0.664, 2.387]]}}, "structure_relaxed_by_dft": {"cubic_cell_side_angstrom": 10.688, "positions_angstrom": {"N": [[10.025, 4.059, 1.558], [4.057, 4.101, 1.36], [7.857, 0.481, 0.42], [1.009, 5.139, 3.469], [3.285, 5.206, 8.541], [8.23, 2.988, 10.22], [5.226, 5.699, 7.068], [8.399, 4.8, 4.484], [3.631, 6.214, 3.743], [9.29, 1.127, 8.753], [3.535, 6.463, 0.136], [3.137, 3.299, 3.771], [5.059, 0.699, 9.469], [2.495, 4.781, 5.966], [10.321, 6.89, 1.473], [3.462, 1.91, 7.378], [9.213, 7.682, 4.401], [7.443, 2.039, 3.975], [2.797, 9.901, 6.589], [10.453, 6.016, 6.169], [7.716, 9.646, 8.131], [6.734, 1.04, 6.792], [1.553, 7.675, 10.253], [7.598, 10.097, 5.114], [10.648, 8.906, 6.569], [8.124, 5.759, 0.273], [5.66, 4.33, 3.733], [1.439, 8.118, 4.655], [7.454, 8.378, 0.263], [0.995, 1.399, 7.541], [2.915, 2.834, 9.757], [6.797, 7.084, 8.795], [6.711, 6.912, 3.816], [5.571, 8.714, 6.905], [8.038, 9.286, 2.453], [9.631, 7.575, 9.308], [5.571, 3.184, 8.539], [2.874, 0.509, 3.432], [10.481, 3.627, 7.161], [9.404, 1.586, 5.831], [2.986, 8.578, 2.139], [0.41, 2.199, 3.578]], "O": [[1.056, 0.315, 5.227], [7.628, 6.855, 6.347], [5.26, 2.0, 2.309], [7.496, 3.853, 2.018], [3.186, 0.272, 0.859], [4.049, 8.644, 4.61], [5.646, 5.16, 10.046], [2.484, 10.58, 9.076], [4.129, 8.955, 10.315], [5.637, 6.273, 1.766], [9.81, 10.439, 3.763], [8.798, 5.299, 8.374], [10.031, 9.412, 0.286], [1.588, 4.892, 0.449], [10.284, 1.482, 0.852], [5.218, 10.08, 2.328], [1.775, 2.613, 1.624], [3.205, 7.39, 6.786], [0.862, 5.418, 8.747]], "Si": [[4.759, 5.48, 0.644], [1.367, 9.506, 5.734], [4.239, 2.172, 8.856], [7.288, 3.728, 3.636], [0.101, 2.597, 1.89], [8.461, 9.628, 0.852], [8.289, 6.475, 9.425], [9.074, 1.559, 10.428], [10.629, 7.553, 5.445], [6.846, 9.98, 6.685], [8.658, 9.296, 4.012], [0.359, 5.424, 1.866], [2.908, 7.837, 3.721], [3.474, 5.811, 6.91], [8.429, 4.166, 0.703], [10.445, 0.957, 4.599], [2.573, 4.887, 4.237], [2.998, 7.982, 0.52], [3.71, 10.563, 10.101], [10.122, 1.922, 7.431], [3.575, 10.261, 2.304], [10.266, 5.261, 7.712], [2.448, 0.574, 7.567], [5.356, 5.999, 3.433], [4.576, 3.355, 2.831], [2.67, 3.541, 0.542], [6.28, 7.037, 7.204], [5.06, 4.802, 8.581], [2.146, 6.009, 9.777], [3.964, 8.735, 6.241], [7.986, 6.487, 4.82], [10.591, 7.791, 0.052], [2.206, 1.956, 3.336], [7.735, 1.19, 5.416]], "Zr": [[6.922, 1.661, 8.833], [9.702, 9.455, 8.371], [6.26, 8.896, 9.499], [10.337, 4.282, 4.993], [1.982, 3.382, 7.699], [7.822, 7.089, 1.883], [6.683, 0.666, 2.387]]}}, "run_times": ["melt and quench on the learned potential PET-MAD-S 1.6 (with VASP's single points, to correct its pressure), 6 runs (97 to 102 atoms): 4,944 to 6,184 s each on 4 vCPUs (AMD EPYC, Intel Xeon).", "r²SCAN+rVV10 relaxation in VASP, 6 runs (97 to 102 atoms): 175 to 527 s each on 16 vCPUs (AMD EPYC, Intel Xeon).", "r²SCAN response to a field in VASP, 4 runs (99 to 102 atoms): 583 to 1,574 s each on 16 vCPUs (AMD EPYC, Intel Xeon).", "r²SCAN+rVV10 force constants in VASP, 4 runs (99 to 102 atoms): 322 to 753 s each on 16 vCPUs (AMD EPYC, Intel Xeon).", "r²SCAN+rVV10 elastic constants in VASP, 6 runs (97 to 102 atoms): 554 to 881 s each on 16 vCPUs (AMD EPYC, Intel Xeon).", "HSE06 levels in VASP, 4 runs (99 to 102 atoms): 94 to 235 s each on 16 vCPUs (AMD EPYC, Intel Xeon).", "r²SCAN optical spectrum in VASP, 4 runs (99 to 102 atoms): 402 to 734 s each on 16 vCPUs (Intel Xeon)."]}